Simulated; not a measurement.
{"formula": "MgGeTeO6", "space_group": "P-31c", "property": "spin–orbit splittings at the band edges", "method": {"name": "r²SCAN with spin–orbit coupling", "program": "dft", "known_error": "In our tests on 11 semiconductors with no atom heavier than tellurium, r²SCAN's split-off energies were typically 5% under the measured ones (in Carrier and Wei, arXiv:cond-mat/0403409), while its gaps are usually too narrow, and its spin splittings have had only one test against measurement (Sakano et al., arXiv:1205.3005)."}, "notes": ["The bands, and so the gap, were made self-consistent with spin–orbit coupling, with no atom moved.", "The crystal has an inversion, which with time reversal keeps every level twofold, so no band's spins are split.", "Coordinates of k are in the reciprocal axes of the conventional cell.", "The remaining notes are on the crystal's structure and ground state.", "The gap in r²SCAN is typically 20 to 30% too narrow, by our tests."], "values": {"r²SCAN_gap_without_the_coupling_eV": 3.54, "r²SCAN_gap_with_the_coupling_eV": 3.55, "valence_top_at": "near k = (0.67, −0.33, 0.42)", "conduction_bottom_at": "Γ", "valence_spin_splitting_meV": 0, "valence_spin_splitting_coefficient_α_eV_Å": 0, "conduction_spin_splitting_meV": 0, "conduction_spin_splitting_coefficient_α_eV_Å": 0}, "structure": {"cell": {"a": 4.969, "c": 9.096}, "sites": [["Mg", "2b", 0, 0, 0], ["Ge", "2c", "1/3", "2/3", 0.25], ["Te", "2d", "2/3", "1/3", 0.25], ["O", "12i", 0.0045, 0.359, 0.1354]], "relaxed_in": "r²SCAN", "starting_structure": "a calculated one from the Alexandria database"}, "ground_state": {"method": "r²SCAN", "program": "dft", "energy_above_hull_meV_per_atom": 0, "magnetic_order": "none"}, "notes_on_the_results": {"notes": ["Without the coupling, neither edge is a threefold level that lies clear of the other bands, so no split-off energy is given."]}, "run_times": {"this_property": ["r²SCAN+SOC single point with band energies (18 atoms, 75 k-points, with a search for the band edges over many further k-points): 14 s on 16 vCPUs (AMD EPYC)."]}}